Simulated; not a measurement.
{"film": "Mo", "face": "Mo(110)", "precursor": "MoF6", "co_reactants": ["SiH(CH3)3"], "about": "A calculated cycle of thermal atomic layer deposition (ALD), in growth on one face of the film itself, so it says nothing of nucleation on another material. Its values are calculated, and use a measurement only where they say so. The precursor and the process may never have been tried, and volatility wasn't calculated. * marks an adsorbed species, (g) a gas and (s) a solid. Formulas show which atoms are joined, and no multiple bonds.", "caveat": "In rev-vdW-DF2's tests of this slab with Cl, CO and an adatom, a finer k-mesh than the energies' moved an energy of adsorption by up to 0.03 eV (1.5%), a wider cell (where the site was the same) by 0.02 eV (0.8%), and more held layers by 0.02 eV (0.9%), where the percentages are of those energies' mean size.", "series": ["Thermal ALD on Mo(110) with SiH(CH3)3, in which the metal's precursor changes", "Thermal ALD on Mo(110) from MoF6, in which the co-reactant changes", "Thermal ALD from MoF6 and SiH(CH3)3, in which the film or its face changes"], "conditions": "MoF6 at 10 Pa for 2 s, then SiH(CH3)3 at 100 Pa for 10 s, each followed by 5 s in vacuum.", "method": {"slab": "The slab was cut from the crystal at rev-vdW-DF2's lattice (a = 3.149 Å), and is 6.7 Å thick, with its lowest 50% of atoms held.", "dft": "Plane-wave PAW DFT in our DFT code. Each adsorbed fragment and each step was calculated alone on a slab about 11 to 14 Å wide. Learned potentials proposed poses and paths, and rev-vdW-DF2 gave the structures and the adsorbates' harmonic vibrations. r²SCAN+rVV10, optB88-vdW and RPBE are single points on those. optB88-vdW is close kin to rev-vdW-DF2, so their agreement shows little. RPBE has no dispersion, and can leave a molecule unbound on those structures, which acts as a false barrier to its landing, so its kinetics means little for bulky precursors.", "network": "The steps were listed by rule: the loss of each ligand, the scissions of small fragments, chosen transfers of H and of ligands, and the ways to volatile products. A step outside that list may be faster. A metal complex or silane that any of our cycles doses is taken only in the pose in which it lands, even where a step makes it on the face. Some have a form that is lower by 0.2 to about 2 eV, so such a step can be far too slow. No step here joins C* to C2*, which can matter. ", "rates": "Harmonic transition-state theory, on the adsorbates' own modes less a saddle's lowest, with those under 50 cm⁻¹ raised to that, and ideal gases with their full entropy. There's no tunnelling, and equivalent paths count once. Diffusion and a molecule's landing in its adsorbed state are assumed to have no barrier. An atom joins or leaves a solid, with no barrier, as a bare adatom. On a flat face a lone one usually lies well above the solid, so the last ligand may leave more easily at a real step or island. A metal atom can also do so with one of the face's O, as at a kink, and in a further run with one halogen. Either can give etching, which may or may not be real. Where DFT's layers of a compound film's own elements, or of Al or Zn, gather into islands, atoms also pass straight between those and the solids, which can speed etching as well as growth, though a step's values are a lone adatom's. Other atoms first have to leave theirs.", "simulation": "Our own mean-field rate equations, with 15 sites a nm² and nothing fitted to measurements, ran from the clean face for up to 100 cycles. Residues can go on building up for thousands, so even a growth that isn't marked as still changing may later fall, or stop. By-products never return, one with a metal, Si or B but no C or H leaves no faster than its vapour pressure in that functional allows (where it isn't also a reactant, and the calculated solids and 100 Pa of O2 can make it up; RPBE's is often many powers of ten above the others', and can give false etching), and the face keeps its structure. In a cycle, residues stay on top and block the face, and a solid that their chemical potentials favour is only noted. The precursor was also run by itself, on the steps that all its cycles on this face share, and once more with its metal's carbides, nitrides, oxides and phosphides free to grow and one atomic layer of the film within reach. Any carbon of its own can also become graphite, with no barrier, in a third such run, and in no other. In those three its own O, and its N except on a nitride, are crowded as its other fragments are. No other solid has a surface of its own, so the model can miss the growth of an oxide that ends a real window. The cycles ended sooner only where they repeated exactly, or were very slow to integrate. Any others are marked as still changing if their deposit varied by over 5% plus 0.005 atoms a nm² in the last 30, unless they swing. A swing's mean can depend on the time steps. Si or B that nothing takes up stays adsorbed, so its dose limits itself by assumption. Bare foreign adatoms that are under 1e-20 a site name no solid, unless the face also holds islands of them, or bare carbon chains.", "crowding": "A fragment's binding weakens as in DFT's layers of it, or of one with the same two or more atoms other than H, and steeply beyond the densest, which a small cell can make too sharp for a large ligand. Any other, and NH3, is raised by the layer's spreading pressure times its van der Waals footprint, and if it's volatile by at most its binding. Any attraction in DFT's layers is left out, unless single atoms gather into islands. A gas with a calculated vapour pressure counts as volatile above 1e-4 Pa, a sharp switch that can itself start or stop the growth. Only this cycle's own layers lend their curves, so another cycle on this face may crowd the same fragment differently. A molecule that may lie on top of the layer takes almost no room, so one that evaporates slowly can pile up past a layer. A metal complex's saddle is raised as its reactants are, and any other by the mean of its two sides. There are no hydrogen bonds between unlike species, so NH3 and H2O are hindered too much. In 5678 of our rev-vdW-DF2 calculations of a fragment or a saddle in a layer of another, made after this rule was chosen, the mean rise was 0.52 eV, and 0.80 eV by this rule, whose mean error was 0.50 eV (77% of the rises' mean size). 40% of those layers were of O, CO, Cl or F, and 75% on pure metals. A full layer can jam, since a step's products need their whole size in it, which can give a false lack of growth. Growth can be very sensitive to those sizes: making one residue 7% smaller cut one cycle's a hundredfold, and giving fragments that differ only in H their own sizes, in place of one, moved some onsets by over 200 K, in several functionals alike. The model also assumes that H crowds only H, that bare metal atoms crowd only each other, that a co-reactant's own O, N, halogen, Si, B, Al or Zn species crowd only each other (but for O beside a halide or oxide precursor), and that all the rest crowd each other. In DFT's layers those groups do crowd each other. The assumption stands in for a real layer's defects and for reactions on top of it, so the groups' amounts can add up to more than a real face holds. One further run has a single group."}, "checks_against_measurements": ["This model missed our pass mark against published processes (70% of each outcome right, and temperatures within 50 K, better than guessing their median and 75% in order). So did an earlier version, whose cases guided its changes. It ran at its own doses, on flat faces, and is fitted to no case, but wasn't built blind to any. Growth counted, self-limited or not, at any temperature that the paper tried, unless one foreign solid stayed favoured. The figures are rev-vdW-DF2's. Its new cases are too few for a pass. Of 6 processes that grew the metal, it grew it in 3, but all of those are just old cases with one more dose. In 6 that grew an oxide or a nitride, it grew no metal, but nothing else either. For 7 precursors, its temperatures of decomposition were a mean 219 K from the published ones (42% of the absolute temperature; +162 K with its sign), or 120 K (23%; +40 K) if their carbon can become graphite, against 85 K for guessing their median. Many of the published ones are only upper bounds, and one is disputed. On the old cases, which are no test of the changes, it grew the metal in 19 of the 24 that did (RPBE in 4, and rev-vdW-DF2 in 2 if every adsorbate crowds every other), and wrongly in 3 of the 11 that didn't. It was off by 78 K (16%; +58 K) in 18 lowest reported temperatures of growth, against 47 K for guessing, and by 267 K (50%; +255 K) in 8 of decomposition, or 126 K (24%; +37 K) with graphite, against 86 K. Temperatures outside 50 to 650 °C count as those ends, and without graphite 9 of the 15 precursors didn't decompose below 650 °C. Most of the processes that grew the metal burn the ligands of Ru, Rh or Ir, and none confirms the model's growth from a chloride, or of a silicide or an aluminide.", "Against the tabulated enthalpies of 26 whole reactions of 12 precursors (halides, carbonyls and RuO₄), for each molecule of precursor, the mean absolute error was 1.57 eV (47% of the mean size) in rev-vdW-DF2, 1.59 (47%) in r²SCAN+rVV10, 1.94 (57%) in optB88-vdW and 1.76 (52%) in RPBE. Every one was too far uphill in every method, so the methods' spread doesn't show this error. VASP repeated three of them in all but RPBE, and was a further 0.05 to 0.36 eV uphill (2% to 13% of the error). In rev-vdW-DF2, 93 differences between them of over 0.3 eV (5.1 on average) were 15% off, and 95% had the right sign. So rev-vdW-DF2 missed our pass mark (0.5 eV and 15%). For 3 that burn two precursors' ligands, the mean absolute error was 5.53 eV (8.9% of the mean size) in rev-vdW-DF2, 4.46 (7.1%) in r²SCAN+rVV10, 5.67 (9.1%) in optB88-vdW and 4.88 (7.8%) in RPBE. So rev-vdW-DF2 missed our pass mark (the same).", "Against 15 barriers of small molecules on Ru, Rh, Ir and NiAl, derived from measurements (three are those of functionals that match molecular beams, one of them RPBE), the mean absolute error was 0.41 eV (46% of the mean size) in rev-vdW-DF2, 0.50 (55%) in r²SCAN+rVV10, 0.35 (39%) in optB88-vdW and 0.16 (18%) in RPBE. On average rev-vdW-DF2 put the 7 from the gas 0.56 eV (77%) too low, the 5 splittings on the surface 0.29 eV (31%) too low and the 3 recombinations 0.28 eV (22%) too high. In rev-vdW-DF2, 29 differences between them of over 0.2 eV (0.87 on average) were 58% off, and 86% had the right sign. So rev-vdW-DF2 missed our pass mark (0.2 eV and 25%, with differences under 50% off and 85% right in sign). RPBE met it. Trends between faces are barely tested. No measured case had a halogen, a precursor or a large ligand, or was on Mo or a silicide.", "Against 9 binding energies of H, O and small molecules on Ru, Rh and Ir, derived from measurements, the mean absolute error was 0.33 eV (29% of the mean size) in rev-vdW-DF2, 0.49 (43%) in r²SCAN+rVV10, 0.33 (29%) in optB88-vdW and 0.29 (25%) in RPBE. In rev-vdW-DF2, all of them were too strong. RPBE's error is mostly that of NH₃ and two alkanes, which it binds too weakly or not at all. In rev-vdW-DF2, 7 differences between them of over 0.2 eV (0.61 on average) were 25% off, and 100% had the right sign. So rev-vdW-DF2 missed our pass mark (0.2 eV and 25%, with differences under 50% off and 85% right in sign). Trends between faces are barely tested. No measured case had a halogen, a precursor or a large ligand, or was on Mo or a compound."], "this_network": {"fragments": 58, "steps": {"with a saddle": 77, "with no saddle on their lowest proposed path": 3, "with an estimated top": 7, "dropped, since a fragment of theirs falls apart by itself": 2, "left out for want of a value": 1}, "layers": 11, "left_out": ["MoF6* + H* → MoF5* + HF*"]}, "how_steps_are_given": "Each functional's list is the reaction energy and the barrier (electronic, in eV), and log10 of the rate constant per second at 200, 300 and 400 °C. All are for the bare face, and count from reactants that lie apart, so crowding changes them. A rate is the constant times each reactant's coverage, and a landing's is for one site at its dose's pressure. The bonds and the prefactor are rev-vdW-DF2's, and the prefactor goes with the electronic barrier at 300 °C. The lists of fastest steps rank only scissions, chosen transfers and desorption, and not additions or most other reverse steps, which may be faster.", "cycle": {"simulation": "rev-vdW-DF2's at 400 °C", "outcome": "no growth of Mo, with solid C favoured", "route": "A closed route for one unit of film, which doesn't run at any useful rate. It's pieced together from the commonest steps in any of that simulation's cycles, with a preference for taking up a co-reactant and for ordinary by-products.", "net": {"reaction": "MoF6(g) + 6 SiH(CH3)3(g) → Mo(s) + 6 SiF(CH3)3(g) + 3 H2(g)", "electronic energy, and free energy at 200, 300 and 400 °C with each gas at 1 bar, in eV": {"rev-vdW-DF2": [-6.89, -8.08, -8.3, -8.54], "r²SCAN+rVV10": [-7.28, -8.47, -8.7, -8.93], "optB88-vdW": [-6.79, -7.98, -8.21, -8.44], "RPBE": [-6.32, -7.51, -7.73, -7.97]}, "agreement": "The functionals agree on the sign at 300 °C, where they differ by up to 0.97 eV, or 12% of its mean size.", "by_other_methods": {"about": "Enthalpy at 298 K, partly from measurement. The gases and the solid's free atoms are in each method, in Gaussians, with rev-vdW-DF2's vibrations. The atoms condense by their elements' measured enthalpies of sublimation (CRC Handbook, 2000), and a compound forms from its elements in rev-vdW-DF2. It has no spin–orbit coupling, whose lowering of a heavy atom would put deposition further downhill. No rate or simulation uses it. Against the tabulated enthalpies of 12 reductions of gaseous halides and oxides by H₂, the mean absolute error was 0.46 eV (20% of the mean size) in ωB97M-V, 0.55 (23%) in ωB97M(2) and 0.35 (15%) in CCSD(T). So ωB97M-V missed our pass mark (0.5 eV and 15%). On the 26 reactions by which the slabs' methods were checked, the mean absolute error was 0.72 eV (21% of the mean size) in ωB97M-V, 0.85 (25%) in ωB97M(2) and 0.32 (9.4%) in CCSD(T). On the 3 that burn ligands, the mean absolute error was 1.68 eV (2.7% of the mean size) in ωB97M-V, 1.68 (2.7%) in ωB97M(2) and 0.32 (2.1%) in CCSD(T) (on the 1 that gave a value). No scored case had Rh or Ir.", "enthalpy_at_25_°C_eV": {"CCSD(T)": -9.77, "ωB97M-V": -9.39, "ωB97M(2)": -8.85}}}, "doses": [{"dose": "MoF6", "sum": "MoF6(g) → Mo(s) + 6 F*", "steps": [{"step": "MoF6(g) → MoF6*", "rev-vdW-DF2": [-2.59, 0.0, 3.7, 3.7, 3.7], "r²SCAN+rVV10": [-3.37, 0.0, 3.7, 3.7, 3.7], "optB88-vdW": [-2.81, 0.0, 3.7, 3.7, 3.7], "RPBE": [-1.46, 0.0, 3.7, 3.7, 3.7]}, {"step": "MoF6* → MoF5* + F*", "rev-vdW-DF2": [-1.88, 6.2, 7.4, 8.3], "r²SCAN+rVV10": [-1.93, 0.56, 7.2, 8.2, 9.0], "optB88-vdW": [-1.82, 0.61, 6.7, 7.8, 8.6], "RPBE": [-1.62, 0.3, 10.0, 10.5, 10.9], "bonds_at_the_saddle": "Mo–F 3.35 Å", "log10_prefactor": 13.1}, {"step": "MoF5* → MoF4* + F*, with no saddle by assumption", "note": "Many starts of MoF5* fell apart as they relaxed on the learned potential PET-MAD, so the simulation lets it split and rejoin with no saddle, beside any path that has one. DFT didn't test that.", "reaction_energy_eV": {"rev-vdW-DF2": -0.63, "r²SCAN+rVV10": -0.6, "optB88-vdW": -0.64, "RPBE": -0.44}}, {"step": "MoF4* → MoF3* + F*", "rev-vdW-DF2": [-0.1, 0.51, 7.5, 8.5, 9.1], "r²SCAN+rVV10": [-0.07, 0.53, 7.3, 8.3, 9.0], "optB88-vdW": [-0.1, 0.49, 7.7, 8.6, 9.3], "RPBE": [-0.23, 0.56, 7.0, 8.0, 8.7], "bonds_at_the_saddle": "Mo–F 2.97 Å", "log10_prefactor": 12.9}, {"step": "MoF3* → MoF2* + F*", "rev-vdW-DF2": [-0.44, 0.35, 9.0, 9.7, 10.1], "r²SCAN+rVV10": [-0.51, 0.34, 9.2, 9.8, 10.2], "optB88-vdW": [-0.47, 0.33, 9.2, 9.8, 10.3], "RPBE": [-0.25, 0.53, 7.1, 8.1, 8.8], "bonds_at_the_saddle": "Mo–F 2.26 Å", "log10_prefactor": 12.8}, {"step": "MoF2* → MoF* + F*", "rev-vdW-DF2": [0.3, 0.93, 4.0, 5.7, 6.9], "r²SCAN+rVV10": [0.25, 0.94, 3.9, 5.6, 6.8], "optB88-vdW": [0.3, 0.93, 4.0, 5.7, 7.0], "RPBE": [0.15, 0.79, 5.5, 6.9, 8.0], "bonds_at_the_saddle": "Mo–F 2.29 Å", "log10_prefactor": 13.9}, {"step": "MoF* → Mo* + F*", "rev-vdW-DF2": [0.16, 0.58, 6.5, 7.6, 8.3], "r²SCAN+rVV10": [0.12, 0.62, 6.1, 7.2, 8.0], "optB88-vdW": [0.13, 0.55, 6.8, 7.8, 8.5], "RPBE": [0.41, 0.72, 5.0, 6.3, 7.3], "bonds_at_the_saddle": "Mo–F 2.80 Å", "log10_prefactor": 12.7}, {"step": "Mo* → Mo(s)", "reaction_energy_eV": {"rev-vdW-DF2": -1.12, "r²SCAN+rVV10": -1.18, "optB88-vdW": -1.03, "RPBE": -0.99}}]}, {"dose": "SiH(CH3)3", "sum": "6 SiH(CH3)3(g) + 6 F* → 6 SiF(CH3)3(g) + 3 H2(g)", "steps": [{"step": "SiH(CH3)3(g) → SiH(CH3)3*", "times": "6", "rev-vdW-DF2": [-0.42, 0.0, 5.0, 4.9, 4.9], "r²SCAN+rVV10": [-0.55, 0.0, 5.0, 4.9, 4.9], "optB88-vdW": [-0.48, 0.0, 5.0, 4.9, 4.9], "RPBE": [0.44, 0.44, -2.6, -1.7, -1.0]}, {"step": "SiH(CH3)3* → Si(CH3)3* + H*, with no saddle by assumption", "times": "6", "note": "Many starts of SiH(CH3)3* fell apart as they relaxed on the learned potential PET-MAD, so the simulation lets it split and rejoin with no saddle, beside any path that has one. DFT didn't test that.", "reaction_energy_eV": {"rev-vdW-DF2": -1.48, "r²SCAN+rVV10": -1.64, "optB88-vdW": -1.29, "RPBE": -1.11}}, {"step": "Si(CH3)3* + F* → SiF(CH3)3*", "times": "6", "rev-vdW-DF2": [0.56, 1.19, -0.1, 2.1, 3.7], "r²SCAN+rVV10": [0.68, 1.27, -0.9, 1.5, 3.1], "optB88-vdW": [0.4, 1.15, 0.3, 2.4, 4.0], "RPBE": [-0.05, 1.07, 1.1, 3.1, 4.6], "bonds_at_the_saddle": "Si–F 1.76 Å", "log10_prefactor": 12.6}, {"step": "SiF(CH3)3* → SiF(CH3)3(g)", "times": "6", "rev-vdW-DF2": [0.54, 0.54, 10.5, 11.4, 11.9], "r²SCAN+rVV10": [0.69, 0.69, 9.0, 10.1, 10.8], "optB88-vdW": [9.5, 10.5, 11.2], "RPBE": [-0.16, 0.0, 13.0, 13.1, 13.1], "log10_prefactor": 16.1}, {"step": "2 H* → H2*, with no saddle by assumption", "times": "3", "note": "Many starts of H2* fell apart as they relaxed on the learned potential PET-MAD, so the simulation lets it split and rejoin with no saddle, beside any path that has one. DFT didn't test that.", "reaction_energy_eV": {"rev-vdW-DF2": 1.01, "r²SCAN+rVV10": 1.13, "optB88-vdW": 0.99, "RPBE": 0.95}}, {"step": "H2* → H2(g)", "times": "3", "rev-vdW-DF2": [0.4, 0.4, 10.5, 11.1, 11.6], "r²SCAN+rVV10": [0.49, 0.49, 9.5, 10.3, 10.9], "optB88-vdW": [0.35, 0.35, 11.0, 11.6, 11.9], "RPBE": [0.21, 0.21, 12.6, 12.8, 13.0], "log10_prefactor": 14.7}]}]}, "competing_reactions": {"fastest_steps_of_each_reactant_and_ligand": {"MoF6*": [{"step": "MoF6* + Si(CH3)3* → MoF5* + SiF(CH3)3*", "note": "Its top isn't a converged saddle, but is held where a learned potential's was. In DFT further bonds parted beyond its top.", "rev-vdW-DF2": [-1.33, 0.19, 9.8, 10.2, 10.5], "r²SCAN+rVV10": [-1.24, 0.16, 10.2, 10.5, 10.7], "optB88-vdW": [-1.41, 0.11, 10.7, 10.9, 11.1], "RPBE": [-1.68, 0.13, 10.5, 10.7, 10.9], "log10_prefactor": 11.9}, {"step": "MoF6* + Si* → MoF5* + SiF*", "note": "Its top isn't a converged saddle, but is held where a learned potential's was. In DFT further bonds parted beyond its top.", "rev-vdW-DF2": [-2.1, 0.62, 6.7, 7.8, 8.6], "r²SCAN+rVV10": [-2.09, 0.62, 6.6, 7.8, 8.6], "optB88-vdW": [-1.99, 0.55, 7.4, 8.4, 9.1], "RPBE": [-2.06, 0.43, 8.7, 9.5, 10.0], "log10_prefactor": 13.2}, {"step": "MoF6* → MoF5* + F*", "values": "as above"}, {"step": "MoF6* → MoF6(g)", "rev-vdW-DF2": [2.59, 2.59, -11.7, -7.1, -3.8], "r²SCAN+rVV10": [3.37, 3.37, -20.0, -13.9, -9.7], "optB88-vdW": [2.81, 2.81, -14.0, -8.9, -5.4], "RPBE": [1.46, 1.46, 0.3, 2.9, 4.6], "log10_prefactor": 15.7}], "SiH(CH3)3*": [{"step": "SiH(CH3)3* → Si(CH3)3* + H*, with no saddle by assumption", "values": "as above"}, {"step": "SiH(CH3)3* → SiH(CH3)3(g)", "rev-vdW-DF2": [0.42, 0.42, 11.4, 12.1, 12.6], "r²SCAN+rVV10": [0.55, 0.55, 10.1, 11.0, 11.6], "optB88-vdW": [0.48, 0.48, 10.8, 11.6, 12.1], "RPBE": [-0.44, 0.0, 13.0, 13.1, 13.1], "log10_prefactor": 15.8}, {"step": "SiH(CH3)3* → Si(CH3)3* + H*", "note": "Its top isn't a converged saddle, but is held where a learned potential's was.", "rev-vdW-DF2": [-1.48, 0.17, 9.8, 10.1, 10.2], "r²SCAN+rVV10": [-1.64, 0.15, 10.0, 10.2, 10.4], "optB88-vdW": [-1.29, 0.22, 9.2, 9.6, 9.8], "RPBE": [-1.11, 0.32, 8.2, 8.7, 9.1], "log10_prefactor": 11.5}]}, "the_precursor_alone": {"about": "One dose and purge of the precursor on the clean face at 400 °C, in rev-vdW-DF2's simulation.", "gases_given_off_less_taken_up_per_nm2": {"MoF6(g)": -2.5, "MoF5(g)": 0.13, "MoF4(g)": 0.0062}, "left_on_each_nm2": {"F*": 14}, "one_of_its_routes": "MoF6(g) → Mo(s) + 6 F*", "steps": [{"step": "MoF6(g) → MoF6*", "values": "as above"}, {"step": "MoF6* → MoF5* + F*", "values": "as above"}, {"step": "MoF5* → MoF4* + F*, with no saddle by assumption", "values": "as above"}, {"step": "MoF4* → MoF3* + F*", "values": "as above"}, {"step": "MoF3* → MoF2* + F*", "values": "as above"}, {"step": "MoF2* → MoF* + F*", "values": "as above"}, {"step": "MoF* → Mo* + F*", "values": "as above"}, {"step": "Mo* → Mo(s)", "values": "as above"}]}, "by_thermodynamics": {"about": "Each reactant's most favourable overall reaction by itself or with the film, whatever its rate, among the calculated solids and this network's gases, by rev-vdW-DF2's free energy at 300 °C.", "MoF6": "none", "SiH(CH3)3": {"reaction": "9 Mo(s) + SiH(CH3)3(g) → Mo3Si(s) + 3 Mo2C(s) + 5 H2(g)", "electronic energy, and free energy at 200, 300 and 400 °C with each gas at 1 bar, in eV": {"rev-vdW-DF2": [-0.71, -3.59, -4.0, -4.42], "r²SCAN+rVV10": [-0.13, -3.01, -3.42, -3.84], "optB88-vdW": [-0.32, -3.21, -3.61, -4.04], "RPBE": [0.43, -2.45, -2.85, -3.28]}, "agreement": "The functionals agree on the sign at 300 °C, where they differ by up to 1.15 eV, or 33% of its mean size."}}, "decomposition_in_the_gas": {"method": "Single points in Gaussian bases in our DFT code, on PBE0-D3(BJ) structures, for the single steps that a search with the learned potential OrbMol-v2 found likeliest. Saddles have transition-state theory's rates, and bonds that break without one a ceiling, from rejoining at every collision. The rates are for 10 Pa of the vapour in 100 Pa of N2, and are forward ones alone, so less is lost where the products rejoin. Surfaces, chains and routes of several steps aren't counted, and can be far faster. Against 5 measured rates of silanes' and aluminium alkyls' eliminations at high pressure, the rates were off by a mean factor of 18.1 in ωB97M-V, 19.8 in PBE0-D3(BJ) and 86.0 in r²SCAN-D4. As free-energy barriers, in ωB97M-V, 8 differences between them of over 0.2 eV (0.68 on average) were 29% off, and 100% had the right sign. So ωB97M-V missed our pass mark (tenfold, with differences under 50% off and 85% right in sign). No transition metal's rate was checked, nor the slowing at low pressure. These rates aren't in the simulation.", "MoF6": {"fastest_at_400_°C": "MoF6 → MoF5 + F", "log10 of a ceiling on the calculated channels' forward rate per second at 200, 300 and 400 °C": {"ωB97M-V": [-19.4, -12.8, -8.2], "PBE0-D3(BJ)": [-20.0, -13.2, -8.6], "r²SCAN-D4": [-26.0, -18.2, -12.8], "ωB97M(2)": [-21.4, -14.5, -9.6], "CCSD(T)": [-19.9, -13.2, -8.6]}}, "SiH(CH3)3": {"fastest_at_400_°C": "SiH(CH3)3 → Si(CH3)2 + CH4", "log10 of the calculated channels' forward rate per second at 200, 300 and 400 °C": {"ωB97M-V": [-21.5, -15.3, -10.8], "PBE0-D3(BJ)": [-20.0, -14.0, -9.5], "r²SCAN-D4": [-19.3, -13.0, -8.4], "ωB97M(2)": [-22.0, -15.7, -11.0], "CCSD(T)": [-21.1, -14.9, -10.3]}}}}, "simulated_growth": {"about": "Simulated every 25 °C. Growth is the metal's atoms a nm² in the last cycle, and counts from 0.15. It's unlimited, as in chemical vapour deposition, if it's over 30 or if a dose of the precursor by itself still deposits over a quarter as much after 200 to 1,900 s of it, on the shared steps, which lack any traps or routes that this cycle's add. That deposit may then still be changing, by tenfold or more. What one reactant deposits otherwise is named at about that share, and etching is a net loss of the metal. Such rates assume an endless supply of gas. Self-limited growth needn't be saturated, since the cycle may clear the residues that stop a reactant by itself. A window is where growth is self-limited, the metal's share of the deposit is within 9 at.% of the film's, the precursor doesn't go on depositing with its residues, and no foreign solid is named. One is named only if it's favoured at the end of every dose (in unlimited growth, of the precursor's), among the elements and the incomplete set of compounds, nearly all binary, that were calculated. The face also has to hold over one atom a nm² of each of its foreign elements, even if only in whole ligands, so a solid may be favoured within a window too. Of several, the one that gains most for each of its atoms is named, though another may be more stable. Where the cycles swing, and no solid passes that test in all of them, one that passes it in over half of them is named. All four functionals put every checked deposition from a halide, a carbonyl or RuO4 too far uphill, by about half of its enthalpy's mean size, so a lack of growth, or etching, may be false even where they agree.", "doubt": "MoF5 leaves as fast as its vapour pressure in the model allows at 50 °C in r²SCAN+rVV10. That rate is an upper bound, and the pressure can be several powers of ten off, so any etching, onset or end of growth there is unsure.", "rev-vdW-DF2": {"outcomes": {"50 to 650 °C": "no growth of Mo, with solid C favoured"}, "°C": [100, 150, 200, 250, 300, 350, 400], "Mo in a cycle": [0, 0, 0, 0, 0, 0, 0], "Mo from the precursor alone": [0, 0, 0, 0, 0, 0, 0], "at_400_°C_where_the_cycles_give_no_growth": {"left_on_each_nm2": {"C2*": 6.7, "SiCH3*": 5.8, "Si*": 1.6, "C*": 0.85}}}, "r²SCAN+rVV10": {"outcomes": {"50 °C": "self-limited growth, with solid C favoured", "75 to 650 °C": "no growth of Mo, with solid C favoured"}, "°C": [100, 150, 200, 250, 300, 350, 400], "Mo in a cycle": [0, 0, 0, 0, 0, 0, 0], "Mo from the precursor alone": [0, 0, 0, 0, 0, 0, 0], "where_the_layer_swings_from_cycle_to_cycle_so_that_the_last_ones'_mean_is_given": "50 °C"}, "optB88-vdW": {"outcomes": {"50 to 650 °C": "no growth of Mo, with solid C favoured"}, "°C": [100, 150, 200, 250, 300, 350, 400], "Mo in a cycle": [0, 0, 0, 0, 0, 0, 0], "Mo from the precursor alone": [0, 0, 0, 0, 0, 0, 0], "at_400_°C_where_the_cycles_give_no_growth": {"left_on_each_nm2": {"C2*": 6.6, "SiCH3*": 6.6, "C*": 1.0, "Si*": 0.075}}}, "RPBE": {"outcomes": {"50 °C": "no growth of Mo, with solid MoF3 favoured", "75 to 200 °C": "no growth of Mo", "225 to 650 °C": "no growth of Mo, with solid C favoured"}, "°C": [100, 150, 200, 250, 300, 350, 400], "Mo in a cycle": [0, 0, 0, 0, 0, 0, 0], "Mo from the precursor alone": [0, 0, 0, 0, 0, 0, 0], "at_400_°C_where_the_cycles_give_no_growth": {"left_on_each_nm2": {"C2*": 6.9, "SiCH3*": 6.6, "C*": 0.56}}}, "rev-vdW-DF2, if every adsorbate crowds every other": {"50 to 100 °C": "no growth of Mo", "125 to 400 °C": "no growth of Mo, with solid MoF3 favoured", "425 to 650 °C": "no growth of Mo"}, "rev-vdW-DF2, if a metal atom can join or leave the film with one halogen, as at a kink": {"50 to 650 °C": "no growth of Mo, with solid C favoured"}}, "one_simulated_cycle": {"about": "Cycle 100 of rev-vdW-DF2's simulation at 400 °C, on each nm². Only the largest amounts are given.", "doses": [{"dose": "MoF6", "gases_given_off_less_taken_up": {}, "left_after_its_purge": {"C2*": 6.7, "SiCH3*": 5.8, "Si*": 1.6, "C*": 0.85}}, {"dose": "SiH(CH3)3", "gases_given_off_less_taken_up": {"CH3(g)": 0.0088}, "left_after_its_purge": {"C2*": 6.7, "SiCH3*": 5.8, "Si*": 1.6, "C*": 0.85}}]}, "simulated_window_up_to_400_°C": {"rev-vdW-DF2": "none", "r²SCAN+rVV10": "none", "optB88-vdW": "none", "RPBE": "none", "agreement": "No functional has one.", "rev-vdW-DF2, if every adsorbate crowds every other": "none", "rev-vdW-DF2, if the steps whose tops weren't found have no barrier": "none", "rev-vdW-DF2, if a metal atom can join or leave the film with one halogen, as at a kink": "none", "self-limited growth, without the window's other conditions": {"rev-vdW-DF2": "none", "r²SCAN+rVV10": "50 °C", "optB88-vdW": "none", "RPBE": "none"}}}